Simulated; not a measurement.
{"formula": "Rb7Fe2O8", "space_group": "P2_1/c", "property": "Bader charges", "method": {"name": "r²SCAN+U (U = 2.5 eV on Fe), with Bader's analysis of the density", "program": "our DFT code", "known_error": "In our tests on over 100 crystals, our DFT code's and VASP's mean charges of an element differed by 0.01 e in the median, and by about 0.3 e at most, in perchlorates, where our DFT code's match a calculation with all the electrons."}, "notes": ["Sites are numbered by element in the order of the structure's list, and are given only where an element's atoms differ by 0.05 e or more.", "A Bader charge is not an oxidation state: in a salt it's usually smaller, and in an alloy it also counts how the atoms share the space.", "Our own script averages the atoms' charges, and gives any maximum of the density on a bond between two like atoms of a non-metal or metalloid to those atoms.", "The remaining notes are on the crystal's structure and ground state.", "In our tests on oxides, the gap in r²SCAN with a U missed measured ones by 0.5 eV on average, and was about as often too wide as too narrow.", "r²SCAN+U can choose the wrong magnetic order, or give one to a crystal that really has none."], "values": {"mean_charges_e": {"Rb": 0.84, "Fe": 1.77, "O": -1.18}, "charges_of_unlike_sites_e": {"Fe1": 1.74, "Fe2": 1.8, "O1": -1.15, "O2": -1.25, "O3": -1.25, "O4": -1.09, "O5": -1.07, "O6": -1.25, "O7": -1.25, "O8": -1.09}, "mean_basin_volumes_Å3": {"Rb": 26.0, "Fe": 8.8, "O": 18.1}}, "structure": {"cell": {"a": 6.474, "b": 10.442, "c": 20.511, "beta": 93.83}, "sites": [["Rb", "4e", 0.0861, 0.0359, 0.1414], ["Rb", "4e", 0.1022, 0.6705, 0.8001], ["Rb", "4e", 0.21, 0.0531, 0.4506], ["Rb", "4e", 0.291, 0.7053, 0.1435], ["Rb", "4e", 0.2899, 0.1164, 0.9657], ["Rb", "4e", 0.3858, 0.493, 0.2829], ["Rb", "4e", 0.397, 0.1658, 0.6199], ["Fe", "4e", 0.2159, 0.1612, 0.2973], ["Fe", "4e", 0.2219, 0.7173, 0.4752], ["O", "4e", 0.0135, 0.2158, 0.5535], ["O", "4e", 0.0252, 0.581, 0.2249], ["O", "4e", 0.1324, 0.2024, 0.8425], ["O", "4e", 0.2292, 0.6113, 0.5393], ["O", "4e", 0.2962, 0.6448, 0.4054], ["O", "4e", 0.3771, 0.2302, 0.2386], ["O", "4e", 0.3741, 0.0311, 0.3299], ["O", "4e", 0.4029, 0.6728, 0.0051]], "relaxed_in": "r²SCAN+U (U = 2.5 eV on Fe)", "starting_structure": "a calculated one from the Materials Project"}, "ground_state": {"method": "r²SCAN+U", "program": "our DFT code", "energy_above_hull_meV_per_atom": 0, "magnetic_order": "ferromagnetic"}, "run_times": {"this_property": ["Our DFT code, r²SCAN+U single point with Bader charges (68 atoms, 30 k-points, spin-polarised): 3.7 min on 16 vCPUs (AMD EPYC)."]}}